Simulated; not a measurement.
{"formula": "CaNbIr", "space_group": "P4/nmm", "property": "Mössbauer parameters", "of": {"nucleus": "193Ir"}, "method": {"name": "r²SCAN", "program": "dft", "known_error": "These runs use's own PAW data, which differ from the ground state's."}, "notes": ["Spin–orbit coupling is left out, which can move the gradients at and beside Ir. In our tests it moved some heavy elements' by next to nothing, and Bi's in Bi₂Se₃ by over half."], "structure": {"origin_choice": 2, "cell": {"a": 4.516, "c": 6.888}, "sites": [["Ca", "2c", 0.25, 0.25, 0.3638], ["Nb", "2a", 0.75, 0.25, 0], ["Ir", "2c", 0.25, 0.25, 0.825]], "relaxed_in": "r²SCAN", "starting_structure": "a calculated one from the Alexandria database"}, "values": {"sites": {"Ir": {"isomer_shift_mm_per_s": 2.81, "quadrupole_splitting_mm_per_s": -2.18, "Vzz_1e21_V_per_m2": -14.1, "asymmetry": 0, "Vzz_axis": "along c"}}}, "ground_state": {"method": "r²SCAN", "program": "dft", "energy_above_hull_meV_per_atom": 16, "magnetic_order": "none"}, "notes_on_the_results": {"notes": ["The parameters are for atoms at rest. Velocities are for the γ ray of 73 keV. The splitting has the sign of eQVzz, for the ground level's tabulated quadrupole moment Q of +751 mb (Stone, IAEA, INDC(NDS)-0833, 2021).", "By Löwdin's projections in the DFT code, Ir's d orbitals hold 7.96 electrons, and dxy + dx²−y² − (dxz + dyz)/2 − dz² is −0.18, with z along the axis of Vzz. These counts move charge from anions to cations, so they compare only between sites with like neighbours, and to about 0.03 electron. A positive imbalance makes Vzz more positive, but uneven p orbitals, which aren't counted, often outweigh it.", "The isomer shift is against Ir metal, from the density at the nucleus by a straight line that is fitted to the measured shifts of 7 sites. So few sites make the known error itself unsure, and five of them are complex ions, which we calculated in salts of our own choice."]}, "run_times": {"this_property": ["r²SCAN single point with electric field gradients (6 atoms, 2,704 k-points): 65 s on 4 vCPUs (Intel Xeon).", "r²SCAN single point with electric field gradients on a coarser k-mesh as a check (6 atoms, 1,372 k-points): 21 s on 4 vCPUs (Intel Xeon).", "r²SCAN single point (6 atoms, 640 k-points): 14 s on 4 vCPUs (AMD EPYC).", "Together these used 6.7 vCPU-minutes."]}}